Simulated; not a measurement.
{"property": "how strain changes a hop's barrier", "host": "rock-salt MgO", "formula": "MgO", "defect": "an interstitial Fe", "symbol": "Fe_i", "method": "Plane-wave PAW DFT, in a supercell of 160 sites with one k-point away from Γ, Gaussian smearing of 0.01 eV and no symmetry, at 0 K and without vibrations, dispersion or spin–orbit coupling. The starts are the lowest form and the highest saddle of the lowest path for long-range travel that a search with elastic bands had found in r²SCAN, without strain and with an older build. r²SCAN relaxed the atoms to 0.005 eV/Å without strain, and to 0.01 at each strain of the series. The saddle, to twice those forces, came from a minimum-mode search that tested its curvature and order once but not its ends, and was mostly followed by relaxations across that mode and our own Newton steps along it. HSE06 and PBEsol each moved the atoms again, without strain. Each method has its own lattice and elastic constants, and its cutoff's middle is 570 eV in r²SCAN, 510 eV in HSE06 and 510 eV in PBEsol. Each relaxed cell was searched for lower electronic states, with an open shell's net spin held. A strained one starts from the unstrained structure and magnetic order, so another form may come lower under strain. Dipoles come from the stress less the perfect supercell's, averaged over the defect's own symmetry. Charged formation energies have Kumagai and Oba's correction, with r²SCAN's static permittivity and its slope in the strain. Their dipoles take the band edge's own slope, in place of the program's estimated offset. A barrier is a plain difference of energies.", "known_error": "This kind missed its check against measurements. The main methods missed five measured migration volumes, all small, by 93% of their mean size on average. Only one was in a host with a gap, germanium, where r²SCAN has the right sign but over twice the size. No saddle's anisotropy was checked. A migration volume can depend on the supercell's size, mostly in oxides and Ge. In r²SCAN a larger supercell changed 13 of 77 migration volumes by over 10% and 0.5 Å³, with a median of 19% among those. Ten of them were among the 32 in oxides, and two among the five in Ge.", "definitions": "Strain and stress are positive in tension. The conventional cell's a lies along x and its b in the plane of x and y, and tensors are listed as xx, yy, zz, yz, xz and xy. The elastic dipole is minus the formation energy's slope in the strain, with the atoms' chemical potentials fixed. The relaxation volume is that energy's slope in the pressure, where 1 Å³ is 6.24 meV/GPa. It's the crystal's change of volume at a fixed number of sites. An atom's listed neighbours are only its nearest, and may leave out bonds that are over about a tenth longer. A charged defect's values depend on where its electrons go, and have the Fermi level tied to the valence band's top unless they name the conduction band. Where a strain splits either edge, dipoles and slopes take its mean. The barrier is the saddle's energy over the lowest form's, which needn't lie beside it, and leaves out the defect's formation. The migration dipole is the saddle's less the mean over the lowest form's orientations, and a positive migration volume means that pressure raises the barrier. Under biaxial strain the crystal is a film on the named plane with a free face, and under uniaxial stress a bar along the named direction with free sides, both by linear elasticity. Planes or directions that are alike in r²SCAN are listed apart where another method tells them apart. They may be alike only by chance. Otherwise that method's state has less symmetry, or a slight distortion was averaged away in r²SCAN, and then which of them is singled out is arbitrary. Slopes are for the printed orientation under each equivalent plane or direction. The series takes at each sign the one that lowers the energy most, as if the defect could turn, and does so for the form and the saddle separately, so it gives the easiest copy of this hop, which needn't be enough for long-range travel. The barrier's slopes hold only while a strain splits the lowest form's orientations by less than kT.", "notes": ["Another form lay within 0.15 eV of the lowest, and could fall below it under strain.", "This charge needn't be the stable one at a given Fermi level.", "All the methods share a supercell and k-point that needn't have the host's symmetry. Where an unpaired electron has nearly equal orbitals to choose from, that can pick one or turn the dipole.", "The series has no value for the saddle at a biaxial strain of +2%, since its run didn't finish."], "host_crystal": {"space_group": "Fm-3m", "a_b_c_Å": {"r²SCAN": [4.204, 4.204, 4.204], "HSE06": [4.202, 4.202, 4.202], "PBEsol": [4.215, 4.215, 4.215]}, "volume_per_atom_Å3": {"r²SCAN": 9.29, "HSE06": 9.27, "PBEsol": 9.36}, "bulk_modulus_GPa": {"r²SCAN": 167, "HSE06": 167, "PBEsol": 157}, "elastic_constants_in_r²SCAN_GPa": {"C11": 310, "C12": 95, "C44": 157}, "band_gap_eV": {"r²SCAN": 5.69, "HSE06": 6.55, "PBEsol": 4.62}, "gap_under_pressure_meV_per_GPa": {"r²SCAN": 61.2, "HSE06": 64.5, "PBEsol": 61.0}}, "lowest_form": {"charge": 2, "net_spin_μB": 4, "structure_in_r²SCAN": {"point_group_within_0.04_Å": "mm2", "in_words": "One Fe lies between the sites, with 2 O at 1.78 Å, 2 O at 2.13 Å, 2 Mg at 2.19 Å and 2 Mg at 2.48 Å. One Mg has 3 O at 1.86 to 1.99 Å, 1 Fe at 2.19 Å, 1 O at 2.19 Å and 1 Mg at 2.54 Å, and lies 0.66 Å from a site of Mg, which in the perfect crystal has 6 neighbours at a mean 2.10 Å. The host's other largest moves are Mg by 0.65 Å. The largest moments, in μB, are 3.19 on Fe, 0.18 on O, 0.18 on O and 0.10 on O.", "nearest_atoms_Å": ["Mg 0.26 -0.75 -0.75", "Fe -0.26 0.75 0.75", "O 0.13 1.99 -0.47", "O 0.13 -0.48 1.98", "O 0.13 -2.56 -0.33", "O 0.13 -0.32 -2.55", "O 2.14 -0.31 -0.31", "O -1.82 1.77 1.76", "O -1.82 -0.27 -0.27", "Mg 0.26 2.26 2.25", "Mg -2.09 1.94 -0.42", "Mg -2.10 -0.42 1.92", "Mg 0.12 -2.54 -2.55"]}, "Bader_charges_and_volumes_in_r²SCAN": "Fe +1.01 e and 9.3 Å³; Mg +1.69 e and 4.3 Å³; the perfect host's Mg +1.74 e and 4.4 Å³; the perfect host's O -1.74 e and 14.1 Å³", "elastic_dipole_eV": {"r²SCAN": [14.3, 32.5, 32.5, 1.7, 0.0, 0.0], "HSE06": [13.4, 32.8, 32.8, 1.5, 0.0, 0.0], "PBEsol": [15.3, 30.1, 30.1, 1.9, 0.0, 0.0]}, "relaxation_volume_Å3": {"r²SCAN": 25.4, "HSE06": 25.3, "PBEsol": 25.6}, "relaxation_volume_with_the_Fermi_level_at_the_conduction_band_Å3": {"r²SCAN": 45.0, "HSE06": 45.9, "PBEsol": 45.1}}, "saddle": {"charge": 2, "net_spin_μB": 4, "structure_in_r²SCAN": {"point_group_within_0.04_Å": "m", "in_words": "One Fe lies between the sites, with 3 O at 1.80 to 1.95 Å, 2 Mg at 2.22 to 2.33 Å and 2 Mg at 2.50 Å. One Mg lies between the sites, with 3 O at 1.83 to 1.87 Å, 1 Fe at 2.22 Å and 3 Mg at 2.40 to 2.46 Å. A site of Mg, which in the perfect crystal has 6 neighbours at a mean 2.10 Å, is empty, with 6 O at 2.09 to 2.28 Å from its middle. The host's other largest moves are Mg by 0.37 Å and Mg by 0.30 Å. The largest moments, in μB, are 3.26 on Fe, 0.18 on O, 0.18 on O and 0.14 on O.", "nearest_atoms_Å": ["Mg 0.70 0.50 -0.70", "Fe -0.72 -0.46 0.72", "O -2.24 -0.02 -0.13", "O 0.12 -0.02 2.25", "O 0.01 -0.04 -2.31", "O 2.30 -0.04 0.00", "O 0.01 2.10 -0.01", "O -0.01 -2.13 0.01", "Mg -2.33 0.01 2.34", "Mg 2.33 -0.12 -2.34", "Mg 2.30 2.20 0.06", "Mg -0.05 2.20 -2.30", "Mg -2.22 -2.29 -0.10", "Mg 0.09 -2.29 2.23"]}, "Bader_charges_and_volumes_in_r²SCAN": "Fe +1.03 e and 9.9 Å³; Mg +1.67 e and 4.3 Å³", "elastic_dipole_eV": {"r²SCAN": [30.6, 20.6, 30.6, -0.5, 0.0, 0.5], "HSE06": [31.3, 18.4, 31.3, 0.1, 0.5, -0.1], "PBEsol": [28.2, 22.1, 28.2, -1.2, -1.0, 1.2]}, "relaxation_volume_Å3": {"r²SCAN": 26.2, "HSE06": 26.0, "PBEsol": 26.6}, "relaxation_volume_with_the_Fermi_level_at_the_conduction_band_Å3": {"r²SCAN": 45.8, "HSE06": 46.6, "PBEsol": 46.2}}, "hop": {"largest_moves_between_its_ends": "Mg by (0.4, 0.7, -0.4) Å and Fe by (0.6, -0.1, -0.6) Å", "barrier_eV": {"r²SCAN": 0.27, "HSE06": 0.26, "PBEsol": 0.3}, "migration_dipole_eV": {"r²SCAN": [4.2, -5.8, 4.2, -0.5, 0.0, 0.5], "HSE06": [5.0, -8.0, 5.0, 0.1, 0.5, -0.1], "PBEsol": [3.0, -3.0, 3.0, -1.2, -1.0, 1.2]}, "migration_volume_Å3": {"r²SCAN": 0.8, "HSE06": 0.7, "PBEsol": 1.0}, "slopes_of_the_barrier": {"meV_per_%_of_biaxial_strain": {"(0 0 1), (1 0 0)": {"r²SCAN": 42, "HSE06": 62, "PBEsol": 19}, "(0 1 0)": {"r²SCAN": -119, "HSE06": -151, "PBEsol": -79}}, "meV_per_%_of_strain_under_uniaxial_stress": {"[1 1 0], [0 1 -1]": {"r²SCAN": 15, "HSE06": 31, "PBEsol": -4}, "[1 -1 0], [0 1 1]": {"r²SCAN": 25, "HSE06": 28, "PBEsol": 22}, "[1 0 -1]": {"r²SCAN": -57, "HSE06": -67, "PBEsol": -48}, "[1 0 1]": {"r²SCAN": -57, "HSE06": -77, "PBEsol": -26}}}, "classical_rates_with_an_assumed_prefactor_of_1e13_per_s": {"at_400_°C": {"log10_of_hops_per_s": {"r²SCAN": 10.9, "HSE06": 11.0, "PBEsol": 10.7}, "factor_at_1_GPa_of_pressure": {"r²SCAN": 0.92, "HSE06": 0.93, "PBEsol": 0.9}, "range_of_the_methods_in_decades": 0.3}}}, "agreement_of_the_methods": "Each of the defect's volumes and slopes has 3 methods. Of the 11 that aren't close to zero, they differ on the sign of 1 (the uniaxial slope for the barrier on [1 1 0]), and their range is a median 29% of the largest size.", "series_in_r²SCAN": {"hydrostatic_pressure": {"volume_change_%": [-1.5, 0.0, 1.5], "pressure_GPa": [2.58, 0.0, -2.42], "lowest_form": {"mean_distance_from_Fe_to_its_2_nearest_O_Å": [1.777, 1.783, 1.789]}, "saddle": {"mean_distance_from_Fe_to_its_3_nearest_O_Å": [1.844, 1.848, 1.851]}, "barrier_eV": [0.286, 0.274, 0.261]}, "biaxial_strain_on_(0 0 1)_unless_another_is_named": {"strain_%": [-2.0, -1.0, 0.0, 1.0, 2.0], "stress_GPa": [-7.88, -3.7, 0.0, 3.26, 6.12], "volume_change_per_unit_strain": 1.39, "lowest_form": {"plane": ["(0 0 1)", "(0 0 1)", null, "(1 0 0)", "(1 0 0)"], "mean_distance_from_Fe_to_its_2_nearest_O_Å": [1.778, 1.78, 1.783, 1.792, 1.802]}, "saddle": {"plane": ["(0 0 1)", "(0 0 1)", null, "(0 1 0)", null], "mean_distance_from_Fe_to_its_3_nearest_O_Å": [1.872, 1.862, 1.848, 1.882, null]}, "barrier_eV": [0.315, 0.306, 0.274, 0.32, null]}, "uniaxial_stress_along_[1 1 0]_unless_another_is_named": {"strain_%": [-1.0, 0.0, 1.0], "stress_GPa": [-3.4, 0.0, 3.19], "volume_change_per_unit_strain": 0.66, "lowest_form": {"direction": ["[1 1 0]", null, "[0 1 1]"], "mean_distance_from_Fe_to_its_2_nearest_O_Å": [1.781, 1.783, 1.783]}, "saddle": {"direction": ["[1 -1 0]", null, "[1 0 -1]"], "mean_distance_from_Fe_to_its_3_nearest_O_Å": [1.849, 1.848, 1.859]}, "barrier_eV": [0.288, 0.274, 0.325]}}, "run_times": ["r²SCAN relaxation and search for lower states of the perfect supercell, in the DFT code (160 atoms): 104 s on 8 vCPUs (AMD EPYC).", "r²SCAN relaxation and search for lower states, in the DFT code (161 atoms): 272 s on 8 vCPUs (AMD EPYC 9755).", "r²SCAN relaxations and searches for lower states under strain of the perfect supercell, in the DFT code, 8 runs (160 atoms): 140 to 324 s each on 8 vCPUs (AMD EPYC).", "r²SCAN relaxations and searches for lower states under strain, in the DFT code (161 atoms): 1,989 s on 8 vCPUs (AMD EPYC 9755).", "r²SCAN saddle search and search for lower states, in the DFT code (161 atoms): 2,306 s on 8 vCPUs (AMD EPYC 9755).", "r²SCAN saddle searches and searches for lower states under strain, in the DFT code (161 atoms): 5,378 s on 8 vCPUs (AMD EPYC 9755).", "HSE06 relaxation and search for lower states of the perfect supercell, in the DFT code (160 atoms): 27 s on one H100.", "HSE06 relaxation and search for lower states, in the DFT code (161 atoms): 29 s on one H100.", "HSE06 saddle search and search for lower states, in the DFT code (161 atoms): 44 s on one H100.", "PBEsol relaxation and search for lower states of the perfect supercell, in the DFT code (160 atoms): 60 s on 8 vCPUs (AMD EPYC).", "PBEsol relaxation and search for lower states, in the DFT code (161 atoms): 217 s on 8 vCPUs (AMD EPYC 9755).", "PBEsol saddle search and search for lower states, in the DFT code (161 atoms): 1,278 s on 8 vCPUs (AMD EPYC 9755)."]}